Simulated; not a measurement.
{"formula": "Cs3PaPu2S6", "space_group": "C2/m", "property": "a calculation that gave no result", "of": {"calculation": "harmonic phonons", "settings": {"functional": "r2SCAN", "listed": true}}, "method": {"name": "harmonic phonons, for the crystal as relaxed in r²SCAN+rVV10", "program": "dft"}, "notes": ["The remaining notes are on the crystal's structure and ground state.", "Few compounds of Pa have been made, so a missing competing phase is likelier than usual.", "A partly filled 5f shell has several states in r²SCAN, and a calculation can end in one that is up to 0.1 eV per atom above the lowest, with another gap and another ranking of the magnetic orders.", "The ground state's moments on protactinium and plutonium are the spins alone, without the orbital moments that spin–orbit coupling brings. The real moments on protactinium and plutonium, and their order, may be quite different, or they may vanish.", "r²SCAN puts the filled 5f levels of protactinium and plutonium too high and the empty ones too low, which can close a gap, and then makes its magnetic order unreliable.", "r²SCAN+rVV10 can give a metal moments that are too large, or that the real one lacks, and can choose the wrong order."], "caution": "The crystal's structure or ground state is in some doubt; see the notes after the results.", "structure": {"cell": {"a": 7.196, "b": 12.533, "c": 8.368, "beta": 106.79}, "sites": [["Cs", "2a", 0, 0, 0], ["Cs", "4g", 0, 0.3306, 0], ["Pa", "2d", 0, 0.5, 0.5], ["Pu", "4h", 0, 0.1665, 0.5], ["S", "4i", 0.2367, 0, 0.6854], ["S", "8j", 0.2229, 0.3382, 0.6849]], "relaxed_in": "r²SCAN+rVV10", "starting_structure": "a calculated one from the Alexandria database"}, "ground_state": {"method": "r²SCAN+rVV10", "program": "dft", "energy_above_hull_meV_per_atom": 0, "magnetic_order": "ferromagnetic", "kind_of_order_is_decided_in_this_method": false}, "notes_on_the_results": {"notes": ["It was stopped before it finished.", "The remaining notes are on the crystal's structure and ground state.", "The magnetic order is undecided, since the lowest states are too close to rank with confidence."]}, "run_times": {"this_calculation": ["r²SCAN+rVV10 single point, 23 runs (12 atoms, 192 k-points, spin-polarised): 24 to 81 min each on 16 vCPUs (Intel Xeon), summing to 21 h.", "r²SCAN+rVV10 single point, with its SCF unconverged, 68 runs (24 atoms, 96 k-points, spin-polarised): 19 to 75 min each on 16 vCPUs, summing to 55 h.", "Together these used 1216 vCPU-hours."]}}